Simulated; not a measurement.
{"formula": "V5Si4", "space_group": "P4_12_12", "property": "orbital make-up of the electronic states", "method": {"name": "r²SCAN, with Löwdin's projections of the states", "program": "our DFT code", "known_error": "In our tests on 61 crystals, our DFT code and VASP agreed within 0.05 eV on a centre and 1 point on a share nine times in ten, but another choice of orbitals often changes a share by 10 to 60% of itself, and typically moves a centre by 0.1 eV, or by 0.3 for an early metal's d and 0.7 for a metal's p."}, "notes": ["Our DFT code projects the states on free atoms' orbitals, made orthogonal by Löwdin's method, and our own script averages over energy, so counts and shares are approximate.", "A shell's centre is the mean energy of the middle 80% of its filled states, over all its element's atoms, and its marks are the means around their 10% and 90% points. Its count includes its share of the bonds, so a formally empty shell has one too.", "Energies are from the Fermi level, and states are counted down to −17 eV. A shell may have gaps between its marks, so its centre is a mean and needn't be a level. Weight in a distant band can pull a mark far out, and the centre too.", "Densities of states are of both spins, and are converged to about 5%, except beside narrow peaks and in dips. Those at the Fermi level are averaged over about 0.1 eV, so beside a steep edge they take in its tail.", "The rest of the states lies in shells that aren't named, such as most elements' outer s, or in no orbital, as between the atoms. Most metals' empty p shells aren't projected on, so their neighbours' counts and shares take in part of that weight.", "The remaining notes are on the crystal's structure and ground state.", "r²SCAN can give a metal moments that are too large, or that the real one lacks, and can choose the wrong order."], "values": {"filled_shells": {"V 3d": {"electrons_per_atom": 4.1, "centre_eV": -2.21, "lower_mark_eV": -5.2, "upper_mark_eV": -0.4}, "Si 3p": {"electrons_per_atom": 3.0, "centre_eV": -4.12, "lower_mark_eV": -7.5, "upper_mark_eV": -2.2}}, "states_at_the_fermi_level_per_eV_per_atom": 0.72, "mean_states_per_eV_per_atom_in_ranges_from_the_fermi_level": {"−1.5 to 0 eV": 0.56, "−0.3 to 0 eV": 0.67, "0 to 0.3 eV": 0.73, "0 to 1.5 eV": 1.05}, "shares_at_the_fermi_level_percent": {"V 3d": 91, "Si 3p": 5, "the rest": 5}, "states_at_the_fermi_level_per_eV_per_atom_of_its_element": {"V 3d": 1.17, "Si 3p": 0.078}}, "structure": {"cell": {"a": 6.383, "c": 11.659}, "sites": [["V", "4a", 0.1654, 0.1654, 0], ["V", "8b", 0.0102, 0.8474, 0.1223], ["V", "8b", 0.0109, 0.3355, 0.2217], ["Si", "8b", 0.0383, 0.3058, 0.8143], ["Si", "8b", 0.137, 0.7928, 0.9188]], "relaxed_in": "r²SCAN", "starting_structure": "a calculated one from the Open Quantum Materials Database"}, "ground_state": {"method": "r²SCAN", "program": "our DFT code", "energy_above_hull_meV_per_atom": 77, "magnetic_order": "ferromagnetic"}, "notes_on_the_results": {"notes": ["Within 1.5 eV of the Fermi level the density of states, per eV and atom and averaged over about 0.1 eV, is highest (1.28) at +0.90 eV. Within 1.5 eV of the Fermi level it is lowest (0.35) at −0.75 eV."]}, "run_times": {"this_property": ["Our DFT code, r²SCAN single point with density of states (36 atoms, 108 k-points, 726-point k-mesh for the density of states, spin-polarised): 4.8 min on 16 vCPUs (AMD EPYC)."]}}